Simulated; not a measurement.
{"formula": "TaMoO4", "space_group": "I4_1md", "property": "dielectric response", "method": {"name": "r²SCAN+U (U = 2.7 eV on Mo) finite displacements for the vibrations and the Born charges, by forces and Berry phases, and HSE06 perturbation theory for the electronic permittivity, at 0 K, in its magnetic order", "program": "dft", "known_error": "In our tests of this method on magnetic insulators in which HSE06 gave a value, most of them with a U, the electronic permittivity was typically 5% from the measured one (12 crystals, whose mean errors reached 10%), and the static one typically 7% (15, many measured at room temperature, whose mean errors reached 21%), but no tested crystal had a moment on a 4d or 5d metal."}, "notes": ["Perturbation theory here doesn't take r²SCAN with spin, so the electronic permittivity is HSE06's, on the same structure.", "The indices and the reflectance, at normal incidence, hold well below the gap and above the vibrations, and the polarisability is by Clausius and Mossotti's relation. A single permittivity is a mean over directions, and the single index and the reflectance follow from the mean electronic permittivity. The principal indices are listed lowest first, and the birefringence is their spread.", "Tensors have x along a and y in the plane of a and b, and a Born tensor is that of the atom at its site's listed position, with a row for each direction of the field. An element's sites are numbered in the structure's order.", "The listed frequencies are harmonic, at Γ and transverse, with each degenerate set given once. Stability away from Γ wasn't calculated.", "The static permittivity is for a cell that keeps its shape, so it leaves out any part from a piezoelectric strain.", "The values leave out spin–orbit coupling.", "The remaining notes are on the crystal's structure and ground state.", "The gap in r²SCAN+U may be too narrow, but a U on Mo or W can also open a gap in a crystal that is really a metal.", "r²SCAN+U can choose the wrong magnetic order, or give one to a crystal that really has none.", "A U can give moments to a compound with one d electron that really has none, as it does the metal SrVO₃, and VO₂, whose ions really pair."], "caution": "Some of these results are doubtful; see the notes after them.", "structure": {"cell": {"a": 6.888, "c": 5.902}, "sites": [["Ta", "4a", 0, 0, 0], ["Mo", "4a", 0, 0, 0.4732], ["O", "8b", 0, 0.2853, 0.47], ["O", "8b", 0, 0.2933, 0.9969]], "relaxed_in": "r²SCAN+U (U = 2.7 eV on Mo)", "starting_structure": "a guess, made by putting other elements into another crystal's structure, and relaxing or resizing it with learned potentials"}, "values": {"static_permittivity": 45.3, "electronic_permittivity": 8.24, "ionic_permittivity": 37.1, "refractive_index": 2.87, "principal_refractive_indices": [2.731, 2.731, 3.133], "birefringence": 0.402, "reflectance_below_the_gap": 0.234, "electronic_polarisability_Å3_per_formula_unit": 11.8, "static_permittivity_tensor": [[54.6, 0, 0], [0, 54.6, 0], [0, 0, 26.7]], "electronic_permittivity_tensor": [[7.46, 0, 0], [0, 7.46, 0], [0, 0, 9.81]], "born_charges_e": [{"site": "Ta", "mean": 7.72, "tensor": [[7.06, 0, 0], [0, 7.67, 0], [0, 0, 8.43]]}, {"site": "Mo", "mean": 3.28, "tensor": [[2.37, 0, 0], [0, 6.86, 0], [0, 0, 0.61]]}, {"site": "O1", "mean": -2.37, "tensor": [[-1.12, 0, 0], [0, -4.83, 0.66], [0, -0.97, -1.16]]}, {"site": "O2", "mean": -3.13, "tensor": [[-1.32, 0, 0], [0, -4.72, -0.48], [0, 0.53, -3.36]]}], "infrared_active_frequencies_cm-1": [111, 168, 174, 207, 225, 305, 340, 420, 462, 466, 493, 572, 666, 738], "permittivity_that_each_adds": [20.3, 0.31, 1.97, 2.68, 5.26, 0.32, 2.76, 0.15, 0.09, 0.2, 1.35, 0.04, 1.58, 0.06], "other_optical_frequencies_cm-1": [123, 126, 195, 265, 269, 413, 431, 488, 673, 836], "highest_polar_longitudinal_frequency_cm-1": 819}, "ground_state": {"method": "r²SCAN+U", "program": "dft", "energy_above_hull_meV_per_atom": 205, "magnetic_order": "ferromagnetic"}, "notes_on_the_results": {"notes": ["Those differ slightly, which adds to the error of any difference between the runs, and can by itself fail a check.", "Of the 37.1 that the ions add to the mean permittivity, 20.3 comes from the vibration at 111 cm⁻¹ (kinetic energy 60% O, 27% Ta and 13% Mo) and 5.26 from that at 225 cm⁻¹ (70% O and 26% Mo). The polar vibrations' mean frequency, weighted by what each adds and taken over inverse squares, is 138 cm⁻¹.", "The lowest optical vibration's kinetic energy is 60% O, 27% Ta and 13% Mo, and the highest one's 100% O.", "Where the gap without exact exchange is narrow or closed, as it is here, HSE06's electronic permittivity can be far off.", "For comparison, the crystal was relaxed again and calculated wholly in PBEsol, with a U of 4.38 eV on Mo. Its volume there is 0.3% smaller. Its gap on the k-mesh is then 1.06 eV. That gives a mean electronic permittivity of 7.67 and a static one of 45.5, with the lowest vibration at 113 cm⁻¹. That relaxation, and any run in PBEsol with phonons or Berry phases, count in this record's times, but not in its values.", "The remaining notes are on the crystal's structure and ground state.", "The crystal lies 205 meV per atom above another structure of this formula, one from our own calculations in space group P-42_1m.", "The gap depends on the magnetic order: on the k-points of the final runs in r²SCAN+U, an order with opposed spins at +5.3 meV per Mo has a gap about 0.4 eV wider than the given order's."]}, "run_times": {"this_property": ["r²SCAN+U finite-difference Γ-point phonons with their ground state (12 atoms, 192 k-points, spin-polarised): 4.3 min on 16 vCPUs (AMD EPYC).", "r²SCAN+U single point with Berry-phase polarisation (12 atoms, 7×7×7 k-mesh, spin-polarised): 27 s on 4 vCPUs (Intel Xeon).", "r²SCAN+U single point with Berry-phase polarisation, 14 runs (12 atoms, 7×7×7 k-mesh, spin-polarised): 12 to 39 s each on 16 vCPUs (AMD EPYC), summing to 5.2 min.", "HSE06 single point (12 atoms, 4×4×4 k-mesh, spin-polarised): 80 s on 16 vCPUs (AMD EPYC).", "HSE06 DFPT permittivity and Born charges with their ground state (12 atoms, 4×4×4 k-mesh, further k-points of its own for the field's response, spin-polarised): 5.2 min on 32 vCPUs (Intel Xeon).", "PBEsol+U single point (12 atoms, 4×4×4 k-mesh, spin-polarised): 6 s on 4 vCPUs (AMD EPYC).", "PBEsol+U search for the lowest filling of the orbitals, 2 runs (12 atoms, 3×3×3 k-mesh, spin-polarised, light settings): 6 to 61 s each on 4 vCPUs (AMD EPYC).", "PBEsol+U relaxation (12 atoms, 4×4×4 k-mesh, spin-polarised, 7 steps): 54 s on 4 vCPUs (AMD EPYC).", "PBEsol+U single point, 3 runs (12 atoms, spin-polarised): from 5 s (32 k-points, light settings) to 29 s (256 k-points) on 4 vCPUs (AMD EPYC), summing to 42 s.", "PBEsol+U single point with band energies, 2 runs (12 atoms, 256 k-points, spin-polarised): 23 s (bands at 20 k-points) and 44 s (bands at 51 k-points) on 4 vCPUs (AMD EPYC).", "PBEsol+U DFPT Γ-point phonons, permittivity and Born charges with their ground state (12 atoms, 192 k-points, 384-point k-mesh for the field's response in a reduced basis, 640-point k-mesh for the sum of the electric susceptibility, spin-polarised): 8.1 min on 16 vCPUs (Intel Xeon).", "Together these used 8.1 vCPU-hours."]}}